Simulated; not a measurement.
{"formula": "LaRhCuSn2", "space_group": "P4/nmm", "property": "optical response and colour of a metal", "method": {"name": "r²SCAN", "program": "dft", "known_error": "In our tests on 21 metals, its reflectance near 633 nm missed the measured one by 4 percentage points in the median, but by 19 to 28 in copper, TiN and AuAl₂, and in an earlier test by 38 in VN."}, "notes": ["The spectrum is that of independent particles, without local fields or spin–orbit coupling. The free electrons' damping isn't calculated, but taken as 0.1 eV. The transitions between bands are smeared by 0.1 eV, and their lifetimes, which would smooth peaks and dips, are left out.", "A reflectance is a flat surface's at normal incidence, and the colour is that of its mirror reflection in daylight. They and ε are means over polarisations. The film is free-standing and has that mean ε, and the sunlight is AM1.5G. The sphere is far smaller than the wavelength, and a value for a range is a mean over photon energy.", "r²SCAN puts the filled d bands of Cu too high, so any transitions from them begin too low, in a true metal by some tenths of an eV. r²SCAN misplaces the f levels of La, so the transitions from or to them are unreliable.", "The lowest plasmon is taken as the first energy at which ε₁ rises through zero with an ε₂ under 2, or under 5 if that zero is sharp. The strongest peak of energy loss can lie far higher. Over 8 eV ε₁ often grazes zero, so the plasmon can be many eV wide, and another zero could have counted. Its energy hasn't been tested against measurement."], "values": {"unscreened_plasma_energy_of_free_electrons_eV": 4.1, "least_unscreened_plasma_energy_over_polarisations_eV": 3.9, "polarisation_of_plasmon_and_onset": "none, as they are those of the mean ε", "lowest_plasmon_eV": 13.04, "interband_onset_eV": null, "reflectance_percent": {"450 nm": 49, "550 nm": 54, "633 nm": 55, "650 nm": 55}, "permittivity_at_633_nm": {"ε1": -2.3, "ε2": 20}, "interband_ε2": {"0.5 eV": 45, "0.75 eV": 27, "1 eV": 27, "1.25 eV": 26, "1.5 eV": 28, "2 eV": 20, "3 eV": 10, "5 eV": 8.1}, "plasmonic_quality_−ε1/ε2_at_633_nm": 0.11, "colour_CIELAB": {"L*": 79, "a*": -1, "b*": 5, "C*": 5}, "sunlight_absorbed_by_an_opaque_piece_percent": 42, "daylight_through_a_10_nm_film_percent": 26, "width_of_hyperbolic_range_eV": 0.0, "absorption_of_a_small_sphere_in_water_um2_per_um3": {"400 to 700 nm": 17, "700 to 1350 nm": 5.9}, "mean_interband_ε2_from_800_to_2500_nm": 28}, "structure": {"origin_choice": 2, "cell": {"a": 4.469, "c": 10.784}, "sites": [["La", "2c", 0.25, 0.25, 0.2423], ["Rh", "2a", 0.75, 0.25, 0], ["Cu", "2c", 0.25, 0.25, 0.6333], ["Sn", "2b", 0.75, 0.25, 0.5], ["Sn", "2c", 0.25, 0.25, 0.87]], "relaxed_in": "r²SCAN", "starting_structure": "a calculated one from the Open Quantum Materials Database"}, "ground_state": {"method": "r²SCAN", "program": "dft", "energy_above_hull_meV_per_atom": 30, "magnetic_order": "none"}, "notes_on_the_results": {"notes": ["The free electrons' plasma energy is 4.10 eV (4.2 across c and 3.9 along c). The mean ε₁ first rises through zero at 1.19 eV, but with an ε₂ of 27 that is too damped to count as a plasmon. The lowest zero that is sharp, or has little loss, is the plasmon at 13.04 eV.", "The mean ε₂ of the transitions between bands is already over 1 at 0.3 eV, the lowest energy that is looked at, so no onset is given. A clear window, in which it stays under 1 just above the plasmon, is looked for only where the plasmon lies under 5 eV.", "At 633 nm, by axis, ε is −5.5 + 23i across c and 4.2 + 15i along c. Depending on the polarisation, it reflects 61% across c and 45% along c, a contrast of 16 points.", "The absorption of a small sphere of it in water has no strong, clear peak between 0.5 and 5 eV, but rises to 64 μm² per μm³ by 5 eV. The sphere's plasmon needs ε₁ near −3.5 and a small ε₂.", "From 1.54 eV to 3.93 eV, ε₁ is negative for one polarisation and positive for another, and that is the widest of several such stretches. But to count as hyperbolic it has to be larger in size than ε₂ in both, and no such range is 0.05 eV wide. Within that stretch it comes nearest at 2.96 eV, where ε is −4.4 + 11i across c and 4.6 + 9.3i along c."]}, "run_times": {"this_property": ["r²SCAN single point with independent-particle optics (10 atoms, 294 k-points, 147-point k-mesh for the optics, 172 bands, k·p interpolation between the k-points): 3.2 min on 4 vCPUs (Intel Xeon)."]}}